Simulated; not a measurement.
{"formula": "La12Ni6In", "space_group": "Im-3", "property": "plasma frequency and Fermi velocity", "method": {"name": "r²SCAN", "program": "The DFT code and BoltzTraP2 26.3.1", "known_error": "In our tests on 28 metals, its plasma frequencies missed the measured ones by 13% in the median and were mostly too high, most of all in the magnets Fe and FeSn, at 1.7 and 2.6 times the measured."}, "notes": ["BoltzTraP2 interpolated the bands from 1269 irreducible k-points. The sums over the Fermi surface are at 300 K, without spin–orbit coupling. The plasma frequency is Drude's, unscreened. All electrons are taken to have one mean free path λ, which isn't calculated. Correlations that make electrons heavier are left out."], "values": {"plasma_frequency_eV": 2.11, "rms_fermi_velocity_1e5_m_per_s": 2.22, "resistivity_times_mean_free_path_1e-16_ohm_m2": 26.5}, "structure": {"cell": {"a": 10.226}, "sites": [["La", "24g", 0, 0.182, 0.3116], ["Ni", "12e", 0.1251, 0, 0.5], ["In", "2a", 0, 0, 0]], "relaxed_in": "r²SCAN", "starting_structure": "a calculated one from the Alexandria database"}, "ground_state": {"method": "r²SCAN", "program": "dft", "energy_above_hull_meV_per_atom": 0, "magnetic_order": "none"}, "notes_on_the_results": {"notes": ["On their own k-mesh, these sums have 0.98 states per eV and atom at the Fermi level."]}, "run_times": {"this_property": ["r²SCAN single point with band energies, 12 runs (19 atoms, 5×5×5 k-mesh): from 10 s (bands at 18 k-points) to 2.6 min (bands at 320 k-points) on 16 vCPUs, summing to 16 min.", "BoltzTraP2, band interpolation and Boltzmann transport, 6 runs (19 atoms): from 3 s (13 bands, 18 irreducible k-points) to 26 s (16 bands, 1,269 irreducible k-points) on 4 vCPUs (AMD EPYC), summing to 48 s.", "Together these used 4.3 vCPU-hours."]}}